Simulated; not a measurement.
{"formula": "InAl11O17", "space_group": "P6_3/mmc", "property": "shifts of the vibrations at Γ with pressure", "method": {"name": "harmonic modes at Γ, from force constants by perturbation theory in r²SCAN, in cells with 2% less and more volume, with the shape and atoms relaxed", "program": "The DFT code, with our own scripts for the modes and their slopes", "known_error": "In our tests on 14 insulators without moments, half of 62 measured slopes, all under 10 cm⁻¹ per GPa, were met within 0.4, and nine in ten within 1.1."}, "notes": ["A Grüneisen parameter is −d ln ν/d ln V, and a slope is that times the frequency over the bulk modulus, both at zero pressure and 0 K.", "Under 50 cm⁻¹ neither a Grüneisen parameter nor a slope counts as a value, since a small error in the forces can change them much.", "In our tests, two codes' Grüneisen parameters differed by up to 0.15 for lines above 170 cm⁻¹, and mostly by up to 0.4 for those from 90 to 150, and none under 90 was compared. For a line near 90 cm⁻¹ that pressure softens fast, they were −5.9 and −4.4.", "Polar modes are taken at their transverse frequencies.", "The remaining notes are on the crystal's structure and ground state.", "The gap in r²SCAN is typically 20 to 30% too narrow, by our tests."], "values": {"highest_mode_slope_cm-1_per_GPa": 13.9, "highest_mode_gruneisen_parameter": 2.24, "least_gruneisen_parameter_of_modes_from_50_cm-1": -2.1, "modes": [{"frequency_cm-1": 40, "symmetry": "E2g", "allowed_in": "Raman", "gruneisen_parameter": null, "slope_cm-1_per_GPa": null, "kinetic_energy_and_motion": "In 99%"}, {"frequency_cm-1": 44, "symmetry": "E1u", "allowed_in": "infrared", "gruneisen_parameter": null, "slope_cm-1_per_GPa": null, "kinetic_energy_and_motion": "In 82%"}, {"frequency_cm-1": 45, "symmetry": "E2u", "allowed_in": "neither Raman nor infrared", "gruneisen_parameter": null, "slope_cm-1_per_GPa": null, "kinetic_energy_and_motion": "Al 53%, O 47%"}, {"frequency_cm-1": 62, "symmetry": "A2u", "allowed_in": "infrared", "gruneisen_parameter": 7.5, "slope_cm-1_per_GPa": 2.7, "kinetic_energy_and_motion": "In 82%"}, {"frequency_cm-1": 93, "symmetry": "B1g", "allowed_in": "neither Raman nor infrared", "gruneisen_parameter": 3.0, "slope_cm-1_per_GPa": 1.6, "kinetic_energy_and_motion": "In 98%"}, {"frequency_cm-1": 102, "symmetry": "E2g", "allowed_in": "Raman", "gruneisen_parameter": 0.5, "slope_cm-1_per_GPa": 0.3, "kinetic_energy_and_motion": "Al 50%, O 49%"}, {"frequency_cm-1": 114, "symmetry": "B2u", "allowed_in": "neither Raman nor infrared", "gruneisen_parameter": 1.5, "slope_cm-1_per_GPa": 1.0, "kinetic_energy_and_motion": "Al 51%, O 49%"}, {"frequency_cm-1": 119, "symmetry": "E1g", "allowed_in": "Raman", "gruneisen_parameter": 0.2, "slope_cm-1_per_GPa": 0.2, "kinetic_energy_and_motion": "Al 55%, O 45%"}, {"frequency_cm-1": 174, "symmetry": "E1u", "allowed_in": "infrared", "gruneisen_parameter": -1.58, "slope_cm-1_per_GPa": -1.6, "kinetic_energy_and_motion": "O 79%, Al 21%"}, {"frequency_cm-1": 186, "symmetry": "E2g", "allowed_in": "Raman", "gruneisen_parameter": -2.1, "slope_cm-1_per_GPa": -2.3, "kinetic_energy_and_motion": "O 86%"}, {"frequency_cm-1": 196, "symmetry": "B1g", "allowed_in": "neither Raman nor infrared", "gruneisen_parameter": 1.26, "slope_cm-1_per_GPa": 1.5, "kinetic_energy_and_motion": "Al 55%, O 44%"}, {"frequency_cm-1": 214, "symmetry": "A2g", "allowed_in": "neither Raman nor infrared", "gruneisen_parameter": 2.53, "slope_cm-1_per_GPa": 3.2, "kinetic_energy_and_motion": "Al 63%, O 37%"}, {"frequency_cm-1": 214, "symmetry": "B2g", "allowed_in": "neither Raman nor infrared", "gruneisen_parameter": 2.53, "slope_cm-1_per_GPa": 3.2, "kinetic_energy_and_motion": "Al 63%, O 37%"}, {"frequency_cm-1": 216, "symmetry": "E2u", "allowed_in": "neither Raman nor infrared", "gruneisen_parameter": 1.02, "slope_cm-1_per_GPa": 1.3, "kinetic_energy_and_motion": "Al 55%, O 45%"}, {"frequency_cm-1": 222, "symmetry": "E1u", "allowed_in": "infrared", "gruneisen_parameter": 0.39, "slope_cm-1_per_GPa": 0.5, "kinetic_energy_and_motion": "O 58%, Al 42%"}, {"frequency_cm-1": 226, "symmetry": "B1u", "allowed_in": "neither Raman nor infrared", "gruneisen_parameter": 1.55, "slope_cm-1_per_GPa": 2.1, "kinetic_energy_and_motion": "Al 73%, O 27%"}, {"frequency_cm-1": 226, "symmetry": "A1u", "allowed_in": "neither Raman nor infrared", "gruneisen_parameter": 1.56, "slope_cm-1_per_GPa": 2.1, "kinetic_energy_and_motion": "Al 73%, O 27%"}, {"frequency_cm-1": 256, "symmetry": "A1g", "allowed_in": "Raman", "gruneisen_parameter": 1.03, "slope_cm-1_per_GPa": 1.6, "kinetic_energy_and_motion": "Al 53%, O 47%"}, {"frequency_cm-1": 268, "symmetry": "E2u", "allowed_in": "neither Raman nor infrared", "gruneisen_parameter": 0.58, "slope_cm-1_per_GPa": 0.9, "kinetic_energy_and_motion": "Al 72%, O 28%"}, {"frequency_cm-1": 270, "symmetry": "E1u", "allowed_in": "infrared", "gruneisen_parameter": 0.47, "slope_cm-1_per_GPa": 0.8, "kinetic_energy_and_motion": "Al 69%, O 31%"}, {"frequency_cm-1": 272, "symmetry": "E2g", "allowed_in": "Raman", "gruneisen_parameter": 0.5, "slope_cm-1_per_GPa": 0.8, "kinetic_energy_and_motion": "O 52%, Al 48%"}, {"frequency_cm-1": 272, "symmetry": "E1g", "allowed_in": "Raman", "gruneisen_parameter": 0.62, "slope_cm-1_per_GPa": 1.0, "kinetic_energy_and_motion": "Al 52%, O 48%"}, {"frequency_cm-1": 300, "symmetry": "E2g", "allowed_in": "Raman", "gruneisen_parameter": 1.38, "slope_cm-1_per_GPa": 2.5, "kinetic_energy_and_motion": "O 61%, Al 39%"}, {"frequency_cm-1": 303, "symmetry": "E1g", "allowed_in": "Raman", "gruneisen_parameter": 1.27, "slope_cm-1_per_GPa": 2.3, "kinetic_energy_and_motion": "O 57%, Al 43%"}, {"frequency_cm-1": 303, "symmetry": "E2u", "allowed_in": "neither Raman nor infrared", "gruneisen_parameter": 0.89, "slope_cm-1_per_GPa": 1.6, "kinetic_energy_and_motion": "Al 59%, O 41%"}, {"frequency_cm-1": 306, "symmetry": "E1u", "allowed_in": "infrared", "gruneisen_parameter": 0.88, "slope_cm-1_per_GPa": 1.6, "kinetic_energy_and_motion": "Al 53%, O 47%"}, {"frequency_cm-1": 310, "symmetry": "A2u", "allowed_in": "infrared", "gruneisen_parameter": 0.89, "slope_cm-1_per_GPa": 1.6, "kinetic_energy_and_motion": "Al 59%, O 41%"}, {"frequency_cm-1": 311, "symmetry": "A2g", "allowed_in": "neither Raman nor infrared", "gruneisen_parameter": 0.84, "slope_cm-1_per_GPa": 1.5, "kinetic_energy_and_motion": "O 86%"}, {"frequency_cm-1": 311, "symmetry": "B2g", "allowed_in": "neither Raman nor infrared", "gruneisen_parameter": 0.84, "slope_cm-1_per_GPa": 1.5, "kinetic_energy_and_motion": "O 86%"}, {"frequency_cm-1": 315, "symmetry": "E1g", "allowed_in": "Raman", "gruneisen_parameter": 0.88, "slope_cm-1_per_GPa": 1.6, "kinetic_energy_and_motion": "Al 54%, O 46%"}, {"frequency_cm-1": 318, "symmetry": "B1g", "allowed_in": "neither Raman nor infrared", "gruneisen_parameter": 0.73, "slope_cm-1_per_GPa": 1.4, "kinetic_energy_and_motion": "Al 60%, O 40%"}, {"frequency_cm-1": 320, "symmetry": "A1g", "allowed_in": "Raman", "gruneisen_parameter": 0.78, "slope_cm-1_per_GPa": 1.5, "kinetic_energy_and_motion": "Al 54%, O 46%"}, {"frequency_cm-1": 325, "symmetry": "E2g", "allowed_in": "Raman", "gruneisen_parameter": 0.56, "slope_cm-1_per_GPa": 1.1, "kinetic_energy_and_motion": "Al 58%, O 42%"}, {"frequency_cm-1": 334, "symmetry": "E1g", "allowed_in": "Raman", "gruneisen_parameter": 0.56, "slope_cm-1_per_GPa": 1.1, "kinetic_energy_and_motion": "O 54%, Al 46%"}, {"frequency_cm-1": 334, "symmetry": "E2g", "allowed_in": "Raman", "gruneisen_parameter": 0.48, "slope_cm-1_per_GPa": 1.0, "kinetic_energy_and_motion": "O 60%, Al 40%"}, {"frequency_cm-1": 336, "symmetry": "A2u", "allowed_in": "infrared", "gruneisen_parameter": 0.02, "slope_cm-1_per_GPa": 0.0, "kinetic_energy_and_motion": "Al 57%, O 42%"}, {"frequency_cm-1": 345, "symmetry": "B2u", "allowed_in": "neither Raman nor infrared", "gruneisen_parameter": 0.64, "slope_cm-1_per_GPa": 1.3, "kinetic_energy_and_motion": "Al 63%, O 37%"}, {"frequency_cm-1": 350, "symmetry": "E2u", "allowed_in": "neither Raman nor infrared", "gruneisen_parameter": 0.63, "slope_cm-1_per_GPa": 1.3, "kinetic_energy_and_motion": "O 50%, Al 50%"}, {"frequency_cm-1": 352, "symmetry": "B1g", "allowed_in": "neither Raman nor infrared", "gruneisen_parameter": 0.49, "slope_cm-1_per_GPa": 1.0, "kinetic_energy_and_motion": "Al 59%, O 40%"}, {"frequency_cm-1": 352, "symmetry": "E1u", "allowed_in": "infrared", "gruneisen_parameter": 0.38, "slope_cm-1_per_GPa": 0.8, "kinetic_energy_and_motion": "Al 51%, O 48%"}, {"frequency_cm-1": 359, "symmetry": "E1g", "allowed_in": "Raman", "gruneisen_parameter": 0.46, "slope_cm-1_per_GPa": 1.0, "kinetic_energy_and_motion": "O 66%, Al 34%"}, {"frequency_cm-1": 359, "symmetry": "E2g", "allowed_in": "Raman", "gruneisen_parameter": 0.44, "slope_cm-1_per_GPa": 0.9, "kinetic_energy_and_motion": "O 64%, Al 36%"}, {"frequency_cm-1": 371, "symmetry": "E1u", "allowed_in": "infrared", "gruneisen_parameter": 0.36, "slope_cm-1_per_GPa": 0.8, "kinetic_energy_and_motion": "O 72%, Al 28%"}, {"frequency_cm-1": 371, "symmetry": "E2u", "allowed_in": "neither Raman nor infrared", "gruneisen_parameter": 0.38, "slope_cm-1_per_GPa": 0.8, "kinetic_energy_and_motion": "O 72%, Al 28%"}, {"frequency_cm-1": 377, "symmetry": "B1u", "allowed_in": "neither Raman nor infrared", "gruneisen_parameter": 0.91, "slope_cm-1_per_GPa": 2.0, "kinetic_energy_and_motion": "O 97%"}, {"frequency_cm-1": 377, "symmetry": "A1u", "allowed_in": "neither Raman nor infrared", "gruneisen_parameter": 0.91, "slope_cm-1_per_GPa": 2.0, "kinetic_energy_and_motion": "O 97%"}, {"frequency_cm-1": 418, "symmetry": "A1g", "allowed_in": "Raman", "gruneisen_parameter": 0.76, "slope_cm-1_per_GPa": 1.9, "kinetic_energy_and_motion": "O 70%, Al 30%"}, {"frequency_cm-1": 430, "symmetry": "B2u", "allowed_in": "neither Raman nor infrared", "gruneisen_parameter": 0.98, "slope_cm-1_per_GPa": 2.5, "kinetic_energy_and_motion": "O 62%, Al 38%"}, {"frequency_cm-1": 433, "symmetry": "A2u", "allowed_in": "infrared", "gruneisen_parameter": 0.55, "slope_cm-1_per_GPa": 1.4, "kinetic_energy_and_motion": "O 52%, Al 48%"}, {"frequency_cm-1": 435, "symmetry": "B1g", "allowed_in": "neither Raman nor infrared", "gruneisen_parameter": 0.45, "slope_cm-1_per_GPa": 1.2, "kinetic_energy_and_motion": "O 74%, Al 26%"}, {"frequency_cm-1": 454, "symmetry": "E1u", "allowed_in": "infrared", "gruneisen_parameter": 0.74, "slope_cm-1_per_GPa": 2.0, "kinetic_energy_and_motion": "O 59%, Al 41%"}, {"frequency_cm-1": 455, "symmetry": "E2u", "allowed_in": "neither Raman nor infrared", "gruneisen_parameter": 0.76, "slope_cm-1_per_GPa": 2.0, "kinetic_energy_and_motion": "O 59%, Al 41%"}, {"frequency_cm-1": 460, "symmetry": "A2u", "allowed_in": "infrared", "gruneisen_parameter": 0.62, "slope_cm-1_per_GPa": 1.7, "kinetic_energy_and_motion": "O 62%, Al 38%"}, {"frequency_cm-1": 460, "symmetry": "B2u", "allowed_in": "neither Raman nor infrared", "gruneisen_parameter": 0.61, "slope_cm-1_per_GPa": 1.7, "kinetic_energy_and_motion": "O 62%, Al 38%"}, {"frequency_cm-1": 469, "symmetry": "E2g", "allowed_in": "Raman", "gruneisen_parameter": 1.06, "slope_cm-1_per_GPa": 3.0, "kinetic_energy_and_motion": "O 84%, Al 16%"}, {"frequency_cm-1": 469, "symmetry": "E1g", "allowed_in": "Raman", "gruneisen_parameter": 1.1, "slope_cm-1_per_GPa": 3.1, "kinetic_energy_and_motion": "O 84%, Al 16%"}, {"frequency_cm-1": 508, "symmetry": "E2u", "allowed_in": "neither Raman nor infrared", "gruneisen_parameter": 1.28, "slope_cm-1_per_GPa": 3.9, "kinetic_energy_and_motion": "O 50%, Al 50%; stretches Al–O"}, {"frequency_cm-1": 508, "symmetry": "E1u", "allowed_in": "infrared", "gruneisen_parameter": 1.25, "slope_cm-1_per_GPa": 3.8, "kinetic_energy_and_motion": "O 51%, Al 49%; stretches Al–O"}, {"frequency_cm-1": 521, "symmetry": "A2u", "allowed_in": "infrared", "gruneisen_parameter": 1.31, "slope_cm-1_per_GPa": 4.0, "kinetic_energy_and_motion": "O 52%, Al 48%; stretches Al–O"}, {"frequency_cm-1": 542, "symmetry": "E2g", "allowed_in": "Raman", "gruneisen_parameter": 1.07, "slope_cm-1_per_GPa": 3.4, "kinetic_energy_and_motion": "O 52%, Al 48%"}, {"frequency_cm-1": 544, "symmetry": "E1g", "allowed_in": "Raman", "gruneisen_parameter": 1.08, "slope_cm-1_per_GPa": 3.5, "kinetic_energy_and_motion": "O 53%, Al 47%"}, {"frequency_cm-1": 555, "symmetry": "A1g", "allowed_in": "Raman", "gruneisen_parameter": 1.27, "slope_cm-1_per_GPa": 4.2, "kinetic_energy_and_motion": "O 62%, Al 38%"}, {"frequency_cm-1": 556, "symmetry": "B2u", "allowed_in": "neither Raman nor infrared", "gruneisen_parameter": 1.27, "slope_cm-1_per_GPa": 4.2, "kinetic_energy_and_motion": "O 71%, Al 29%"}, {"frequency_cm-1": 559, "symmetry": "E1u", "allowed_in": "infrared", "gruneisen_parameter": 0.89, "slope_cm-1_per_GPa": 3.0, "kinetic_energy_and_motion": "O 84%, Al 16%"}, {"frequency_cm-1": 559, "symmetry": "E2u", "allowed_in": "neither Raman nor infrared", "gruneisen_parameter": 0.89, "slope_cm-1_per_GPa": 3.0, "kinetic_energy_and_motion": "O 85%, Al 15%"}, {"frequency_cm-1": 571, "symmetry": "B1g", "allowed_in": "neither Raman nor infrared", "gruneisen_parameter": 1.36, "slope_cm-1_per_GPa": 4.6, "kinetic_energy_and_motion": "O 57%, Al 43%; stretches Al–O"}, {"frequency_cm-1": 582, "symmetry": "A2g", "allowed_in": "neither Raman nor infrared", "gruneisen_parameter": 1.84, "slope_cm-1_per_GPa": 6.3, "kinetic_energy_and_motion": "O 76%, Al 24%; stretches Al–O"}, {"frequency_cm-1": 583, "symmetry": "B2g", "allowed_in": "neither Raman nor infrared", "gruneisen_parameter": 1.84, "slope_cm-1_per_GPa": 6.3, "kinetic_energy_and_motion": "O 76%, Al 24%; stretches Al–O"}, {"frequency_cm-1": 583, "symmetry": "B1u", "allowed_in": "neither Raman nor infrared", "gruneisen_parameter": 1.84, "slope_cm-1_per_GPa": 6.3, "kinetic_energy_and_motion": "O 77%, Al 23%; stretches Al–O"}, {"frequency_cm-1": 583, "symmetry": "A1u", "allowed_in": "neither Raman nor infrared", "gruneisen_parameter": 1.84, "slope_cm-1_per_GPa": 6.3, "kinetic_energy_and_motion": "O 77%, Al 23%; stretches Al–O"}, {"frequency_cm-1": 598, "symmetry": "A1g", "allowed_in": "Raman", "gruneisen_parameter": 1.23, "slope_cm-1_per_GPa": 4.3, "kinetic_energy_and_motion": "Al 57%, O 43%"}, {"frequency_cm-1": 600, "symmetry": "E1u", "allowed_in": "infrared", "gruneisen_parameter": 1.27, "slope_cm-1_per_GPa": 4.5, "kinetic_energy_and_motion": "Al 53%, O 47%; stretches Al–O"}, {"frequency_cm-1": 602, "symmetry": "E2u", "allowed_in": "neither Raman nor infrared", "gruneisen_parameter": 1.29, "slope_cm-1_per_GPa": 4.6, "kinetic_energy_and_motion": "Al 52%, O 48%; stretches Al–O"}, {"frequency_cm-1": 608, "symmetry": "B2u", "allowed_in": "neither Raman nor infrared", "gruneisen_parameter": 1.56, "slope_cm-1_per_GPa": 5.6, "kinetic_energy_and_motion": "Al 80%, O 20%"}, {"frequency_cm-1": 609, "symmetry": "E2g", "allowed_in": "Raman", "gruneisen_parameter": 1.0, "slope_cm-1_per_GPa": 3.6, "kinetic_energy_and_motion": "O 65%, Al 35%; stretches Al–O"}, {"frequency_cm-1": 609, "symmetry": "E1g", "allowed_in": "Raman", "gruneisen_parameter": 1.02, "slope_cm-1_per_GPa": 3.7, "kinetic_energy_and_motion": "O 65%, Al 35%; stretches Al–O"}, {"frequency_cm-1": 623, "symmetry": "B1g", "allowed_in": "neither Raman nor infrared", "gruneisen_parameter": 0.81, "slope_cm-1_per_GPa": 3.0, "kinetic_energy_and_motion": "O 91%"}, {"frequency_cm-1": 626, "symmetry": "E1g", "allowed_in": "Raman", "gruneisen_parameter": 0.89, "slope_cm-1_per_GPa": 3.3, "kinetic_energy_and_motion": "Al 54%, O 46%; stretches Al–O"}, {"frequency_cm-1": 627, "symmetry": "E2g", "allowed_in": "Raman", "gruneisen_parameter": 0.89, "slope_cm-1_per_GPa": 3.3, "kinetic_energy_and_motion": "Al 53%, O 47%; stretches Al–O"}, {"frequency_cm-1": 631, "symmetry": "E1u", "allowed_in": "infrared", "gruneisen_parameter": 0.89, "slope_cm-1_per_GPa": 3.3, "kinetic_energy_and_motion": "Al 68%, O 32%; stretches Al–O"}, {"frequency_cm-1": 631, "symmetry": "E2u", "allowed_in": "neither Raman nor infrared", "gruneisen_parameter": 0.89, "slope_cm-1_per_GPa": 3.4, "kinetic_energy_and_motion": "Al 70%, O 30%; stretches Al–O"}, {"frequency_cm-1": 636, "symmetry": "A1g", "allowed_in": "Raman", "gruneisen_parameter": 1.11, "slope_cm-1_per_GPa": 4.2, "kinetic_energy_and_motion": "O 63%, Al 37%; stretches Al–O"}, {"frequency_cm-1": 657, "symmetry": "A2u", "allowed_in": "infrared", "gruneisen_parameter": 1.17, "slope_cm-1_per_GPa": 4.6, "kinetic_energy_and_motion": "O 60%, Al 40%; stretches Al–O"}, {"frequency_cm-1": 666, "symmetry": "E2g", "allowed_in": "Raman", "gruneisen_parameter": 1.32, "slope_cm-1_per_GPa": 5.2, "kinetic_energy_and_motion": "O 71%, Al 29%; stretches Al–O"}, {"frequency_cm-1": 666, "symmetry": "E1g", "allowed_in": "Raman", "gruneisen_parameter": 1.32, "slope_cm-1_per_GPa": 5.2, "kinetic_energy_and_motion": "O 70%, Al 30%; stretches Al–O"}, {"frequency_cm-1": 674, "symmetry": "B2u", "allowed_in": "neither Raman nor infrared", "gruneisen_parameter": 0.86, "slope_cm-1_per_GPa": 3.4, "kinetic_energy_and_motion": "O 51%, Al 49%; stretches Al–O"}, {"frequency_cm-1": 675, "symmetry": "E2u", "allowed_in": "neither Raman nor infrared", "gruneisen_parameter": 1.34, "slope_cm-1_per_GPa": 5.3, "kinetic_energy_and_motion": "O 79%, Al 21%; stretches Al–O"}, {"frequency_cm-1": 675, "symmetry": "E1u", "allowed_in": "infrared", "gruneisen_parameter": 1.34, "slope_cm-1_per_GPa": 5.3, "kinetic_energy_and_motion": "O 79%, Al 21%; stretches Al–O"}, {"frequency_cm-1": 699, "symmetry": "B1g", "allowed_in": "neither Raman nor infrared", "gruneisen_parameter": 0.86, "slope_cm-1_per_GPa": 3.6, "kinetic_energy_and_motion": "Al 66%, O 34%; stretches Al–O"}, {"frequency_cm-1": 703, "symmetry": "A1g", "allowed_in": "Raman", "gruneisen_parameter": 0.85, "slope_cm-1_per_GPa": 3.5, "kinetic_energy_and_motion": "Al 66%, O 34%; stretches Al–O"}, {"frequency_cm-1": 709, "symmetry": "A2u", "allowed_in": "infrared", "gruneisen_parameter": 1.11, "slope_cm-1_per_GPa": 4.7, "kinetic_energy_and_motion": "Al 54%, O 46%; stretches Al–O"}, {"frequency_cm-1": 716, "symmetry": "B2u", "allowed_in": "neither Raman nor infrared", "gruneisen_parameter": 0.74, "slope_cm-1_per_GPa": 3.2, "kinetic_energy_and_motion": "Al 84%, O 16%; stretches Al–O"}, {"frequency_cm-1": 719, "symmetry": "E1g", "allowed_in": "Raman", "gruneisen_parameter": 0.97, "slope_cm-1_per_GPa": 4.1, "kinetic_energy_and_motion": "O 82%, Al 18%; stretches Al–O"}, {"frequency_cm-1": 719, "symmetry": "E2g", "allowed_in": "Raman", "gruneisen_parameter": 0.96, "slope_cm-1_per_GPa": 4.1, "kinetic_energy_and_motion": "O 82%, Al 18%; stretches Al–O"}, {"frequency_cm-1": 720, "symmetry": "E2u", "allowed_in": "neither Raman nor infrared", "gruneisen_parameter": 0.97, "slope_cm-1_per_GPa": 4.2, "kinetic_energy_and_motion": "O 82%, Al 18%; stretches Al–O"}, {"frequency_cm-1": 720, "symmetry": "E1u", "allowed_in": "infrared", "gruneisen_parameter": 0.97, "slope_cm-1_per_GPa": 4.1, "kinetic_energy_and_motion": "O 82%, Al 18%; stretches Al–O"}, {"frequency_cm-1": 724, "symmetry": "A2u", "allowed_in": "infrared", "gruneisen_parameter": 0.84, "slope_cm-1_per_GPa": 3.6, "kinetic_energy_and_motion": "Al 63%, O 37%; stretches Al–O"}, {"frequency_cm-1": 754, "symmetry": "E1g", "allowed_in": "Raman", "gruneisen_parameter": 1.49, "slope_cm-1_per_GPa": 6.7, "kinetic_energy_and_motion": "O 84%, Al 16%; stretches Al–O"}, {"frequency_cm-1": 755, "symmetry": "E2g", "allowed_in": "Raman", "gruneisen_parameter": 1.5, "slope_cm-1_per_GPa": 6.7, "kinetic_energy_and_motion": "O 84%, Al 16%; stretches Al–O"}, {"frequency_cm-1": 756, "symmetry": "E2u", "allowed_in": "neither Raman nor infrared", "gruneisen_parameter": 1.47, "slope_cm-1_per_GPa": 6.6, "kinetic_energy_and_motion": "O 83%, Al 17%; stretches Al–O"}, {"frequency_cm-1": 756, "symmetry": "E1u", "allowed_in": "infrared", "gruneisen_parameter": 1.47, "slope_cm-1_per_GPa": 6.6, "kinetic_energy_and_motion": "O 83%, Al 17%; stretches Al–O"}, {"frequency_cm-1": 764, "symmetry": "B1g", "allowed_in": "neither Raman nor infrared", "gruneisen_parameter": 0.97, "slope_cm-1_per_GPa": 4.4, "kinetic_energy_and_motion": "O 79%, Al 21%; stretches Al–O"}, {"frequency_cm-1": 765, "symmetry": "A1g", "allowed_in": "Raman", "gruneisen_parameter": 0.96, "slope_cm-1_per_GPa": 4.3, "kinetic_energy_and_motion": "O 76%, Al 24%; stretches Al–O"}, {"frequency_cm-1": 767, "symmetry": "B2u", "allowed_in": "neither Raman nor infrared", "gruneisen_parameter": 1.02, "slope_cm-1_per_GPa": 4.6, "kinetic_energy_and_motion": "O 96%; stretches Al–O"}, {"frequency_cm-1": 769, "symmetry": "A2u", "allowed_in": "infrared", "gruneisen_parameter": 1.02, "slope_cm-1_per_GPa": 4.7, "kinetic_energy_and_motion": "O 95%; stretches Al–O"}, {"frequency_cm-1": 792, "symmetry": "B1g", "allowed_in": "neither Raman nor infrared", "gruneisen_parameter": 0.95, "slope_cm-1_per_GPa": 4.5, "kinetic_energy_and_motion": "O 87%; stretches Al–O"}, {"frequency_cm-1": 793, "symmetry": "A1g", "allowed_in": "Raman", "gruneisen_parameter": 0.95, "slope_cm-1_per_GPa": 4.5, "kinetic_energy_and_motion": "O 85%; stretches Al–O"}, {"frequency_cm-1": 851, "symmetry": "A2u", "allowed_in": "infrared", "gruneisen_parameter": 1.13, "slope_cm-1_per_GPa": 5.7, "kinetic_energy_and_motion": "O 85%; stretches Al–O"}, {"frequency_cm-1": 857, "symmetry": "B2u", "allowed_in": "neither Raman nor infrared", "gruneisen_parameter": 1.04, "slope_cm-1_per_GPa": 5.3, "kinetic_energy_and_motion": "O 67%, Al 33%; stretches Al–O"}, {"frequency_cm-1": 867, "symmetry": "B1g", "allowed_in": "neither Raman nor infrared", "gruneisen_parameter": 1.07, "slope_cm-1_per_GPa": 5.5, "kinetic_energy_and_motion": "O 79%, Al 21%; stretches Al–O"}, {"frequency_cm-1": 887, "symmetry": "A1g", "allowed_in": "Raman", "gruneisen_parameter": 1.12, "slope_cm-1_per_GPa": 5.9, "kinetic_energy_and_motion": "O 72%, Al 28%; stretches Al–O"}, {"frequency_cm-1": 888, "symmetry": "B2u", "allowed_in": "neither Raman nor infrared", "gruneisen_parameter": 1.07, "slope_cm-1_per_GPa": 5.6, "kinetic_energy_and_motion": "O 67%, Al 33%; stretches Al–O"}, {"frequency_cm-1": 1028, "symmetry": "A2u", "allowed_in": "infrared", "gruneisen_parameter": 2.28, "slope_cm-1_per_GPa": 13.9, "kinetic_energy_and_motion": "O 76%, Al 24%; stretches Al–O"}, {"frequency_cm-1": 1043, "symmetry": "B1g", "allowed_in": "neither Raman nor infrared", "gruneisen_parameter": 2.24, "slope_cm-1_per_GPa": 13.9, "kinetic_energy_and_motion": "O 75%, Al 25%; stretches Al–O"}], "bulk_modulus_GPa": 169, "percent_change_of_axes_for_1_percent_of_volume": {"a": 0.29, "c": 0.42}}, "structure": {"cell": {"a": 5.597, "c": 22.855}, "sites": [["In", "2c", "1/3", "2/3", 0.25], ["Al", "2a", 0, 0, 0], ["Al", "4f", "1/3", "2/3", 0.5247], ["Al", "4f", "1/3", "2/3", 0.6752], ["Al", "12k", 0.1673, 0.3346, 0.1053], ["O", "2d", "1/3", "2/3", 0.75], ["O", "4e", 0, 0, 0.1396], ["O", "4f", "1/3", "2/3", 0.0548], ["O", "12k", 0.157, 0.314, 0.5491], ["O", "12k", 0.4985, 0.997, 0.1436]], "relaxed_in": "r²SCAN", "starting_structure": "a calculated one from the Materials Project"}, "ground_state": {"method": "r²SCAN", "program": "dft", "energy_above_hull_meV_per_atom": 38, "magnetic_order": "none"}, "notes_on_the_results": {"notes": ["A separate calculation of its harmonic spectrum, by frozen waves, found no imaginary mode at its own wavevectors."]}, "run_times": {"this_property": ["r²SCAN relaxation in a fixed cell, 5 runs (58 atoms, 98 k-points): from 17 s (1 step) to 43 s (5 steps) on 16 vCPUs (AMD EPYC), summing to 2.6 min.", "r²SCAN DFPT Γ-point phonons with their ground state, 3 runs (58 atoms, 16 k-points): 79 to 94 s each on 16 vCPUs (AMD EPYC), summing to 4.2 min.", "Together these used 1.8 vCPU-hours."]}}